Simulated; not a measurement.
{"formula": "CrNiSi", "space_group": "P-62m", "property": "magnetic ground state among collinear orders", "method": {"name": "r²SCAN", "program": "dft", "known_error": "On metals of V to Ni other than oxides and halides in our tests, it told rightly whether a magnet has a net moment or is an antiferromagnet in 82 of 96, made strong magnets' net moments 14% too large on average, and gave moments to 13 of 22 that have no magnetic order. Its competing phases and elements may have used any of our builds. Put on one zero, their energies agreed within 0.13 meV per atom in nine of ten, but about one magnetic run in fifty ended in another state."}, "notes": ["The moments are spins alone, and a site's is that within a sphere whose radius is about 0.4 of its atom's shortest bond.", "A label such as Si2 counts that element's sites, in the structure's order.", "r²SCAN puts the magnetic metals Cr, Fe and Co too low in energy beside many of their compounds, so one that has been made can seem unstable, most of all where that element is among its competing phases.", "Plain r²SCAN's moments in the antiferromagnetic metals that we tested were about right where the measured ones are large, but 1 to 2 μB too high where those are about 2 μB or less. Plain r²SCAN also gives moments, small or large, to many metals that have no magnetic order.", "r²SCAN's large moments on Cr made several metals' volumes over 5% too large in our tests."], "caution": "Some of these results are doubtful; see the notes after them.", "values": {"magnetic_order": "antiferromagnetic", "kind_of_order_is_decided_in_this_method": true, "net_moment_μB_per_formula_unit": 0.0, "site_moments_μB": {"Cr": [2.88, -2.88, 2.8, -2.8], "Ni": [0.36, -0.36, 0.11, -0.11], "Si2": [0.11, -0.11, 0.04, -0.04]}, "list_of_orders": [{"order": "the ground state's order (spins opposed in 1/3 of the Cr–Cr pairs at 3.03 Å, none at 3.65 Å and 2/3 at 5.84 Å)", "energy_meV_per_magnetic_atom": -21}, {"order": "spins opposed in 2/3 of the Cr–Cr pairs at 3.03 Å, none at 3.65 Å and none at 5.84 Å", "energy_meV_per_magnetic_atom": -18.7}, {"order": "spins opposed in 2/3 of the Cr–Cr pairs at 3.03 Å, all at 3.65 Å and 2/3 at 5.84 Å", "energy_meV_per_magnetic_atom": -13.7}, {"order": "parallel spins", "energy_meV_per_magnetic_atom": 0}]}, "structure": {"cell": {"a": 5.9, "c": 3.652}, "sites": [["Cr", "3f", 0.4252, 0, 0], ["Ni", "3g", 0.7536, 0, 0.5], ["Si", "1a", 0, 0, 0], ["Si", "2d", "1/3", "2/3", 0.5]], "relaxed_in": "r²SCAN", "starting_structure": "a calculated one from the Open Quantum Materials Database"}, "ground_state": {"method": "r²SCAN", "program": "dft", "energy_above_hull_meV_per_atom": 20}, "notes_on_the_results": {"notes": ["By their coarse meshes of k-points, the list's energies can be several meV off.", "The crystal lies 20 meV per atom above another structure of this formula, one from the Materials Project in space group Pnma.", "Spins are opposed in 1/3 of the Cr–Cr pairs at 3.05 Å and in none at 3.65 Å.", "This is the lowest state found from ten collinear starts. The list's distances and energies, per Cr, are from rougher runs with fewer k-points, on the structure relaxed from parallel spins. With the two compared states relaxed and with the full k-points, this state lies 33 meV per Cr below parallel spins. The list leaves out further states, from +7.9 up.", "By our own fit to the orders' energies, the couplings compete. So a non-collinear order, which this search leaves out, may be lower.", "In its magnetic order, a distortion strains the crystal by up to 0.7% and shifts atoms by up to 0.05 Å, which is averaged out in the structure that is given."]}}